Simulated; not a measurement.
{"formula": "LaRh2SnP", "space_group": "P4/nmm", "property": "orbital make-up of the electronic states", "method": {"name": "r²SCAN, with Löwdin's projections of the states", "program": "our DFT code", "known_error": "In our tests on 61 crystals, our DFT code and VASP agreed within 0.05 eV on a centre and 1 point on a share nine times in ten, but another choice of orbitals often changes a share by 10 to 60% of itself, and typically moves a centre by 0.1 eV, or by 0.3 for an early metal's d and 0.7 for a metal's p."}, "notes": ["Our DFT code projects the states on free atoms' orbitals, made orthogonal by Löwdin's method, and our own script averages over energy, so counts and shares are approximate.", "A shell's centre is the mean energy of the middle 80% of its filled states, over all its element's atoms, and its marks are the means around their 10% and 90% points. Its count includes its share of the bonds, so a formally empty shell has one too.", "Energies are from the Fermi level, and states are counted down to −12 eV, or −17 for La 5d, Sn 5s, Sn 5p and P 3p. A shell may have gaps between its marks, so its centre is a mean and needn't be a level. Weight in a distant band can pull a mark far out, and the centre too.", "Densities of states are of both spins, and are converged to about 5%, except beside narrow peaks and in dips. Those at the Fermi level are averaged over about 0.1 eV, so beside a steep edge they take in its tail.", "The rest of the states lies in shells that aren't named, such as most elements' outer s, or in no orbital, as between the atoms. Most metals' empty p shells aren't projected on, so their neighbours' counts and shares take in part of that weight.", "The d shell of La is wide enough to take in part of the neighbours' states, so its weight in the filled states and at the Fermi level can be too high.", "The f shell of La is empty in the free atom, so its count is mixed in from other states, and its weight in the filled states and at the Fermi level depends much on the projection.", "These states are calculated without spin–orbit coupling, which would split Sn 5p."], "structure": {"origin_choice": 2, "cell": {"a": 4.413, "c": 10.083}, "sites": [["La", "2c", 0.25, 0.25, 0.2777], ["Rh", "2a", 0.75, 0.25, 0], ["Rh", "2c", 0.25, 0.25, 0.5914], ["Sn", "2c", 0.25, 0.25, 0.8604], ["P", "2b", 0.75, 0.25, 0.5]], "relaxed_in": "r²SCAN", "starting_structure": "a calculated one from the Open Quantum Materials Database"}, "values": {"filled_shells": {"La 5d": {"electrons_per_atom": 2.1, "centre_eV": -2.73, "lower_mark_eV": null, "upper_mark_eV": -0.4}, "La 4f": {"electrons_per_atom": 0.2, "centre_eV": -1.91, "lower_mark_eV": -5.4, "upper_mark_eV": -0.4}, "Rh 4d": {"electrons_per_atom": 8.4, "centre_eV": -2.66, "lower_mark_eV": -5.0, "upper_mark_eV": -1.2}, "Sn 5s": {"electrons_per_atom": 1.3, "centre_eV": -7.86, "lower_mark_eV": -8.6, "upper_mark_eV": -4.0}, "Sn 5p": {"electrons_per_atom": 2.6, "centre_eV": -2.91, "lower_mark_eV": -4.5, "upper_mark_eV": -0.7}, "P 3p": {"electrons_per_atom": 3.5, "centre_eV": -4.04, "lower_mark_eV": -6.2, "upper_mark_eV": -0.9}}, "states_at_the_fermi_level_per_eV_per_atom": 0.38, "mean_states_per_eV_per_atom_in_ranges_from_the_fermi_level": {"−1.5 to 0 eV": 0.66, "−0.3 to 0 eV": 0.37, "0 to 0.3 eV": 0.41, "0 to 1.5 eV": 0.44}, "shares_at_the_fermi_level_percent": {"Rh 4d": 33, "La 5d": 28, "Sn 5p": 16, "P 3p": 11, "La 4f": 3, "Sn 5s": 2, "the rest": 7}, "states_at_the_fermi_level_per_eV_per_atom_of_its_element": {"La 5d": 0.52, "La 4f": 0.057, "Rh 4d": 0.32, "Sn 5s": 0.029, "Sn 5p": 0.31, "P 3p": 0.21}}, "ground_state": {"method": "r²SCAN", "program": "our DFT code", "energy_above_hull_meV_per_atom": 21, "magnetic_order": "none"}, "notes_on_the_results": {"notes": ["Part of La 5d lies far down, among the s bands, which pull its lower mark down to −8.1 eV, so that isn't given as a value.", "Within 1.5 eV of the Fermi level the density of states, per eV and atom and averaged over about 0.1 eV, is highest (0.99) at the lower end of that range. Within 1.5 eV of the Fermi level it is lowest (0.30) at +1.30 eV."]}, "run_times": {"this_property": ["Our DFT code, r²SCAN single point with density of states (10 atoms, 256 k-points, 1,575-point k-mesh for the density of states): 22 s on 16 vCPUs (Intel Xeon)."]}}